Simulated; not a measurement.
{"formula": "CoPd7", "space_group": "Fm-3m", "property": "plasma frequency and Fermi velocity", "method": {"name": "r²SCAN", "program": "The DFT code and BoltzTraP2 26.3.1", "known_error": "In our tests on 28 metals, its plasma frequencies missed the measured ones by 13% in the median and were mostly too high, most of all in the magnets Fe and FeSn, at 1.7 and 2.6 times the measured."}, "notes": ["BoltzTraP2 interpolated the bands from 7140 irreducible k-points. The sums over the Fermi surface are at 300 K, without spin–orbit coupling. The plasma frequency is Drude's, unscreened. All electrons are taken to have one mean free path λ, which isn't calculated. Correlations that make electrons heavier are left out.", "These are the figures of the magnetic order that is given, and can change much with that order.", "The remaining notes are on the crystal's structure and ground state.", "r²SCAN puts the magnetic metals Cr, Fe and Co too low in energy beside many of their compounds, so one that has been made can seem unstable, most of all where that element is among its competing phases.", "r²SCAN can give a metal moments that are too large, or that the real one lacks, and can choose the wrong order."], "values": {"plasma_frequency_eV": 6.3, "rms_fermi_velocity_1e5_m_per_s": 4.78, "resistivity_times_mean_free_path_1e-16_ohm_m2": 7.45, "spin_polarisation_of_current_percent": 5}, "structure": {"cell": {"a": 7.766}, "sites": [["Co", "4a", 0, 0, 0], ["Pd", "4b", 0.5, 0.5, 0.5], ["Pd", "24d", 0, 0.25, 0.25]], "relaxed_in": "r²SCAN", "starting_structure": "a calculated one from the Open Quantum Materials Database"}, "ground_state": {"method": "r²SCAN", "program": "dft", "energy_above_hull_meV_per_atom": 12, "magnetic_order": "ferromagnetic"}, "notes_on_the_results": {"notes": ["The mean plasma frequency is 4.55 eV for the majority spin and 4.35 eV for the minority spin, which add in squares. In these sums the two spins have 0.17 and 0.81 states per eV and atom, with root-mean-square velocities of 8.35 and 3.63 × 10⁵ m/s. With one relaxation time, the current's spin polarisation is 5%, in favour of the majority spin."]}, "run_times": {"this_property": ["r²SCAN single point with band energies, 2 runs (8 atoms, 9×9×9 k-mesh, spin-polarised): 25 s (bands at 35 k-points) and 31 s (bands at 72 k-points) on 4 vCPUs (AMD EPYC).", "r²SCAN single point with band energies, 33 runs (8 atoms, 9×9×9 k-mesh, spin-polarised): from 14 s (bands at 323 k-points) to 29 s (bands at 446 k-points) on 16 vCPUs (AMD EPYC), summing to 11 min.", "BoltzTraP2, band interpolation and Boltzmann transport, 6 runs (8 atoms, 32 bands): from 35 s (35 irreducible k-points) to 2.5 min (2,600 irreducible k-points) on 4 vCPUs (Intel Xeon), summing to 6.9 min.", "BoltzTraP2, band interpolation and Boltzmann transport (8 atoms, 32 bands, 7,140 irreducible k-points): 13 min on 32 vCPUs (AMD EPYC).", "Together these used 10 vCPU-hours."]}}